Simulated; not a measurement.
{"formula": "Cu5Ag", "space_group": "Pmmm", "property": "electric field gradients and quadrupole couplings", "method": {"name": "r²SCAN", "program": "dft", "known_error": "In our tests on 74 crystals, 83 quadrupole couplings of various elements lay typically 10% from the measured ones, and within 25% four times in five, though small ones can be far off."}, "notes": ["The gradients are for atoms at rest. Vzz is the tensor's principal value of largest size. A coupling is the size of eQVzz/h, for the isotope's tabulated quadrupole moment Q (Stone, IAEA, INDC(NDS)-0833, 2021). A site's number counts its element's sites in the structure's order."], "caution": "Some of these results are doubtful; see the notes after them.", "values": {"sites": {"Cu1": {"Vzz_1e21_V_per_m2": -0.48, "asymmetry": 0.11, "Vzz_axis": "along c (towards a neighbouring Cu)", "isotope": "63Cu", "quadrupole_coupling_size_MHz": 2.53, "highest_NQR_line_MHz": 1.27}, "Cu2": {"Vzz_1e21_V_per_m2": 0.16, "asymmetry": 0.66, "Vzz_axis": "along c (towards a neighbouring Cu)", "isotope": "63Cu", "quadrupole_coupling_size_MHz": 0.864, "highest_NQR_line_MHz": 0.462}, "Cu3": {"Vzz_1e21_V_per_m2": 0.36, "asymmetry": 0.84, "Vzz_axis": "along c (along its bonds to Ag and Cu)", "isotope": "63Cu", "quadrupole_coupling_size_MHz": 1.92, "highest_NQR_line_MHz": 1.07}, "Ag": {"Vzz_1e21_V_per_m2": 2.38, "asymmetry": 0.3}}}, "structure": {"cell": {"a": 2.647, "b": 3.5, "c": 8.076}, "sites": [["Cu", "1a", 0, 0, 0], ["Cu", "2q", 0, 0, 0.309], ["Cu", "2t", 0.5, 0.5, 0.1566], ["Ag", "1h", 0.5, 0.5, 0.5]], "relaxed_in": "r²SCAN", "starting_structure": "a calculated one from the Open Quantum Materials Database"}, "ground_state": {"method": "r²SCAN", "program": "dft", "energy_above_hull_meV_per_atom": 65, "magnetic_order": "none"}, "notes_on_the_results": {"notes": ["At Cu2, a coarser mesh of k-points changes the gradient by 13%.", "At Cu3, a coarser mesh of k-points changes the gradient by 6%.", "By Löwdin's projections, Cu1's d orbitals hold 9.81 electrons, and dxy + dx²−y² − (dxz + dyz)/2 − dz² is 0.00, with z along the axis of Vzz; Cu2's d orbitals hold 9.82 electrons, and dxy + dx²−y² − (dxz + dyz)/2 − dz² is 0.00, with z along the axis of Vzz; Cu3's d orbitals hold 9.81 electrons, and dxy + dx²−y² − (dxz + dyz)/2 − dz² is 0.00, with z along the axis of Vzz. These counts move charge from anions to cations, so they compare only between sites with like neighbours, and to about 0.03 electron. A positive imbalance makes Vzz more positive, but uneven p orbitals, which aren't counted, often outweigh it.", "At Ag, a coarser mesh of k-points may change the gradient by up to a quarter, or by 0.04 × 10²¹ V/m² where it is small.", "Where the asymmetry is near 1, Vzz's sign and axis say little."]}, "run_times": {"this_property": ["r²SCAN single point with electric field gradients (6 atoms, 5,236 k-points): 21 s on 16 vCPUs (Intel Xeon).", "r²SCAN single point with electric field gradients (6 atoms, 2,496 k-points): 45 s on 4 vCPUs (Intel Xeon).", "r²SCAN single point (6 atoms, 1,200 k-points): 34 s on 4 vCPUs (Intel Xeon).", "Together these used 11 vCPU-minutes."]}}